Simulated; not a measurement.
{"formula": "BaSr2O3", "space_group": "P-3m1", "property": "point defect", "of": {"defect": "Cl on O's site", "site": ["O", "1b", 0, 0, 0.5]}, "method": {"name": "HSE06 supercell at one k-point, with the atoms held where r²SCAN left them after a search in PBEsol, and corrected for its size", "program": "VASP 6.6.1, with our DFT code for the band gap and the permittivities, and pydefect 0.10.1 for the correction", "known_error": "Twenty donors' levels were 0.13 eV from measured ones on average, but the eight deeper than 0.1 eV were 0.3 off and the worst 1.2."}, "notes": ["Charges from +1 to −1 were calculated, in a supercell of 54 atoms whose images lie 11.2 Å apart. There, at one mean-value k-point, away from Γ, VASP relaxed eleven defect structures with PBEsol, and then, with r²SCAN, the best at each charge that the defect held. A relaxation stops, often at its first step in the second functional, once it is predicted to gain under 4 meV more in the first or 8 meV in the second, and that gain is counted. One that runs out of steps may have up to 50 meV left. The size correction (after Kumagai and Oba) uses a static permittivity of 23 to 25 by axis. Of two sites it is on the one that is lowest at a charge of +1, by 0.09 eV in PBEsol. Its other charges were started only there, and on another site its levels may differ.", "Only the nearest neighbours are listed, so longer bonds may be left out.", "The remaining notes are on the crystal's structure and ground state.", "The gap in r²SCAN is typically 20 to 30% too narrow, by our tests."], "caution": "Some of these results are doubtful; see the notes after them.", "structure": {"cell": {"a": 3.731, "c": 9.195}, "sites": [["Ba", "1a", 0, 0, 0], ["Sr", "2d", "1/3", "2/3", 0.3404], ["O", "1b", 0, 0, 0.5], ["O", "2d", "1/3", "2/3", 0.8189]], "relaxed_in": "r²SCAN", "starting_structure": "a calculated one from the Open Quantum Materials Database"}, "values": {"host_band_gap_eV": 4.16, "stable_charges": [1, 0], "further_charges_may_be_stable": true, "transition_levels": [{"charges": "+1/0", "above_valence_band_eV": 4.14, "below_conduction_band_eV": 0.01, "kind": "shallow donor"}]}, "ground_state": {"method": "r²SCAN", "program": "our DFT code", "energy_above_hull_meV_per_atom": 20, "magnetic_order": "none"}, "notes_on_the_results": {"notes": ["VASP then ran HSE06 on two of the defect's structures and on the perfect cell, with the atoms held. Those are the states that were stable in r²SCAN or might become so, and the hybrid hasn't tested any other charge. The valence-band top is the perfect cell's highest level, moved by r²SCAN's step from its k-point to the true top, and the gap of 4.2 eV is HSE06's by our DFT code.", "As the Fermi level rises through the gap, the defect's charge goes from +1 to 0. (+1/0) is shallow: no deeper state of its electron was found, and a hydrogen-like model with a calculated band mass of 0.53 free-electron masses binds it by roughly 0.012 eV. No negative state was found to be stable in the gap.", "Counting from the valence-band top, the study from r²SCAN's energies, in the same gap, has (+1/0) shallow, about 0.012 eV from the conduction-band bottom by a hydrogen-like model.", "At a charge of +1, it has 6 Sr at 2.82 Å, where O had 6 Sr at 2.61 Å.", "In HSE06 some of the charge is in a band at a charge of 0, so that state is left out.", "At a charge of −1 the extra electrons spread widely from each of the search's usual starting structures that settled in PBEsol, whose conduction band lies too low. So four distorted starting structures were relaxed again at a k-point where that band lies 0.46 eV higher. None gave a settled structure with those electrons localised in the gap. A DX centre isn't ruled out.", "These further numbers aren't settled. A state at a charge of 0 isn't counted, since some of the charge is in a band. If it is counted, then by HSE06's own states, at +1 and 0, (+1/0) lies 0.13 eV below the conduction-band bottom. The energy of so spread an electron depends on the cell. At its one k-point, the perfect crystal's lowest empty level lies 0.18 eV above the conduction-band bottom, and the electron gains up to 0.13 eV by exchange with itself.", "A shallow level's depth isn't the hybrid's own, since the model takes its mass and permittivity from the study in r²SCAN. HSE06 often makes so wide a gap too narrow, by a few tenths of an eV or, in the widest, by over 2 eV, so levels may lie further from one edge or both than is given, and one just inside the true gap may be missed."]}, "run_times": {"this_property": ["Our DFT code, r²SCAN single point (6 atoms, 72 k-points): 3 s on 4 vCPUs (Intel Xeon 6975P-C).", "Our DFT code, HSE06 single point with band energies (6 atoms, 50 k-points, bands at 1 k-point): 14 s on 16 vCPUs (AMD EPYC).", "Our DFT code, r²SCAN single point with band energies (6 atoms, 243 k-points, bands at 4 k-points): 5 s on 4 vCPUs (Intel Xeon 6975P-C).", "Our DFT code, r²SCAN DFPT Γ-point phonons, permittivity and Born charges with their ground state (6 atoms, 72 k-points, further k-points of its own for the field's response): 23 s on 4 vCPUs (Intel Xeon Platinum 8488C).", "pydefect, finite-size charge corrections, 11 runs: 2 s each on 4 vCPUs, summing to 22 s.", "Its runs, timed or not, include those on the perfect crystal, and the semilocal search for the defect's structures."]}}